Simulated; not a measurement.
{"formula": "CoRhGaAl", "space_group": "F-43m", "property": "optical response and colour of a metal", "method": {"name": "r²SCAN", "program": "dft", "known_error": "In our tests on 21 metals, its reflectance near 633 nm missed the measured one by 4 percentage points in the median, but by 19 to 28 in copper, TiN and AuAl₂, and in an earlier test by 38 in VN."}, "notes": ["The spectrum is that of independent particles, without local fields or spin–orbit coupling. The free electrons' damping isn't calculated, but taken as 0.1 eV. The transitions between bands are smeared by 0.1 eV, and their lifetimes, which would smooth peaks and dips, are left out.", "A reflectance is a flat surface's at normal incidence, and the colour is that of its mirror reflection in daylight. They and ε are means over polarisations. The film is free-standing and has that mean ε, and the sunlight is AM1.5G. The sphere is far smaller than the wavelength, and a value for a range is a mean over photon energy.", "These are the figures of the magnetic order that is given, and can change much with that order. The plasma energy and colour can be far off if the moments are false. Its magnetic order, with its orbitals, has less symmetry than the structure, and so adds to any difference between polarisations. Domains, or warmth, would average that part out.", "The lowest plasmon is taken as the first energy at which ε₁ rises through zero with an ε₂ under 2, or under 5 if that zero is sharp. The strongest peak of energy loss can lie far higher. Over 8 eV ε₁ often grazes zero, so the plasmon can be many eV wide, and another zero could have counted. Its energy hasn't been tested against measurement.", "The remaining notes are on the crystal's structure and ground state.", "r²SCAN puts the magnetic metals Cr, Fe and Co too low in energy beside many of their compounds, so one that has been made can seem unstable, most of all where that element is among its competing phases.", "r²SCAN can give a metal moments that are too large, or that the real one lacks, and can choose the wrong order."], "values": {"unscreened_plasma_energy_of_free_electrons_eV": 4.69, "polarisation_of_plasmon_and_onset": "in the direction in which the crystal conducts best", "lowest_plasmon_eV": 19.84, "interband_onset_eV": null, "reflectance_percent": {"450 nm": 45, "550 nm": 50, "633 nm": 56, "650 nm": 58}, "permittivity_at_633_nm": {"ε1": -3.5, "ε2": 18}, "interband_ε2": {"0.5 eV": 21, "0.75 eV": 14, "1 eV": 17, "1.25 eV": 19, "1.5 eV": 22, "2 eV": 17, "3 eV": 9.8, "5 eV": 6.5}, "plasmonic_quality_−ε1/ε2_at_633_nm": 0.19, "colour_CIELAB": {"L*": 77, "a*": 0, "b*": 6, "C*": 6}, "sunlight_absorbed_by_an_opaque_piece_percent": 46, "daylight_through_a_10_nm_film_percent": 28, "width_of_hyperbolic_range_eV": null, "absorption_of_a_small_sphere_in_water_um2_per_um3": {"400 to 700 nm": 19, "700 to 1350 nm": 5.8}, "mean_interband_ε2_from_800_to_2500_nm": 18}, "structure": {"cell": {"a": 5.867}, "sites": [["Co", "4a", 0, 0, 0], ["Rh", "4b", 0.5, 0.5, 0.5], ["Ga", "4c", 0.25, 0.25, 0.25], ["Al", "4d", 0.75, 0.75, 0.75]], "relaxed_in": "r²SCAN", "starting_structure": "a calculated one from the Alexandria database"}, "ground_state": {"method": "r²SCAN", "program": "dft", "energy_above_hull_meV_per_atom": 39, "magnetic_order": "antiferromagnetic"}, "notes_on_the_results": {"notes": ["The free electrons' plasma energy is 4.69 eV (4.9 nearly perpendicular to the bc plane, 4.9 at 9° from b and 4.3 along c). The plasmon is given for light polarised in the direction in which the crystal conducts best. That polarisation's ε₁ first rises through zero at 1.10 eV, but with an ε₂ of 20 that is too damped to count as a plasmon. The lowest zero that is sharp, or has little loss, is the plasmon at 19.84 eV.", "Up to 8 eV, the mean ε₂ of the transitions between bands has local peaks of 27 at 1.7 eV and 9.8 at 6.4 eV. For light polarised in the direction in which the crystal conducts best, the ε₂ of the transitions between bands is already over 1 at 0.3 eV, the lowest energy that is looked at, so no onset is given. A clear window, in which it stays under 1 just above the plasmon, is looked for only where the plasmon lies under 5 eV.", "At 633 nm, depending on the polarisation, the reflectance runs from 55 to 59%, a contrast of 4 points.", "The absorption of a small sphere of it in water has no strong, clear peak between 0.5 and 5 eV. The sphere's plasmon needs ε₁ near −3.5 and a small ε₂.", "From 2.66 eV to 3.27 eV, ε₁ is negative for one polarisation and positive for another, and that is the widest of several such stretches. But to count as hyperbolic it has to be larger in size than ε₂ in both, and no such range is 0.05 eV wide. Within that stretch it comes nearest at 2.92 eV, where ε is −2.9 + 9.8i along c and 1.1 + 10i along b.", "The order of its spins splits polarisations that the structure makes alike, so its contrast between polarisations and any hyperbolic range may owe something to that order, and aren't given as values."]}, "run_times": {"this_property": ["r²SCAN single point with independent-particle optics (8 atoms, 864 k-points, 105 bands, k·p interpolation between the k-points, spin-polarised): 3.2 min on 4 vCPUs (AMD EPYC)."]}}